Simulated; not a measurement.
{"formula": "Ga7AlSb8", "space_group": "F-43m", "property": "infrared spectrum", "method": {"name": "r²SCAN+rVV10, from the harmonic vibrations at Γ and the Born charges, with the response to a field in r²SCAN", "program": "dft", "known_error": "In our tests of r²SCAN on 200 measured infrared and Raman lines of 41 crystals, half of the frequencies were within 1.6% and nine in ten within 7%, soft ones worst, but no intensity was compared with a measurement."}, "notes": ["By symmetry, the optical modes are 3A1 + 3E, seen in Raman spectra alone; 8T2, seen in both Raman and infrared spectra; and 4T1, seen in neither.", "Only a few kinds of bond are examined in naming a mode's motion, so it may also stretch others.", "The lines are at their harmonic, transverse frequencies. Stability away from Γ wasn't calculated. Intensities are areas, averaged over directions and for a mole of the formula as it's written. A relative one has the largest as 100, and is null where symmetry forbids the line. Only the main shares of the kinetic energy are given.", "The values leave out spin–orbit coupling.", "The remaining notes are on the crystal's structure and ground state.", "Without spin–orbit coupling, a narrow gap in r²SCAN+rVV10 of a compound of Sb, Te, Hg or Tl can be too wide as well as too narrow.", "With spin–orbit coupling a gap in r²SCAN+rVV10 is usually too narrow, so it needn't be nearer the real one than the gap without."], "values": {"infrared_active_lines": 8, "strongest_line_cm-1": 224, "its_intensity_km_per_mol": 1301, "total_intensity_km_per_mol": 1729, "highest_polar_longitudinal_frequency_cm-1": 324, "lines": [{"frequency_cm-1": 44, "symmetry": "T1", "relative_intensity": null, "raman_active": false, "kinetic_energy": "Sb 62%, Ga 38%"}, {"frequency_cm-1": 45, "symmetry": "E", "relative_intensity": null, "raman_active": true, "kinetic_energy": "Sb 62%, Ga 38%"}, {"frequency_cm-1": 46, "symmetry": "T2", "relative_intensity": 0, "raman_active": true, "kinetic_energy": "Sb 66%, Ga 30%"}, {"frequency_cm-1": 56, "symmetry": "T1", "relative_intensity": null, "raman_active": false, "kinetic_energy": "Sb 58%, Ga 42%"}, {"frequency_cm-1": 60, "symmetry": "T2", "relative_intensity": 0, "raman_active": true, "kinetic_energy": "Sb 66%, Ga 28%"}, {"frequency_cm-1": 156, "symmetry": "T2", "relative_intensity": 0, "raman_active": true, "kinetic_energy": "Sb 94%"}, {"frequency_cm-1": 157, "symmetry": "A1", "relative_intensity": null, "raman_active": true, "kinetic_energy": "Sb 92%"}, {"frequency_cm-1": 161, "symmetry": "E", "relative_intensity": null, "raman_active": true, "kinetic_energy": "Sb 100%"}, {"frequency_cm-1": 163, "symmetry": "A1", "relative_intensity": null, "raman_active": true, "kinetic_energy": "Sb 99%"}, {"frequency_cm-1": 202, "symmetry": "A1", "relative_intensity": null, "raman_active": true, "kinetic_energy": "Ga 91%", "motion": "stretches Ga–Sb"}, {"frequency_cm-1": 204, "symmetry": "T2", "relative_intensity": 0, "raman_active": true, "kinetic_energy": "Ga 88%", "motion": "stretches Ga–Sb"}, {"frequency_cm-1": 208, "symmetry": "T1", "relative_intensity": null, "raman_active": false, "kinetic_energy": "Ga 58%, Sb 42%", "motion": "stretches Ga–Sb"}, {"frequency_cm-1": 209, "symmetry": "T2", "relative_intensity": 0, "raman_active": true, "kinetic_energy": "Ga 78%, Sb 22%", "motion": "stretches Ga–Sb"}, {"frequency_cm-1": 214, "symmetry": "T2", "relative_intensity": 2, "raman_active": true, "kinetic_energy": "Ga 72%, Sb 28%", "motion": "stretches Ga–Sb"}, {"frequency_cm-1": 217, "symmetry": "E", "relative_intensity": null, "raman_active": true, "kinetic_energy": "Ga 62%, Sb 38%", "motion": "stretches Ga–Sb"}, {"frequency_cm-1": 218, "symmetry": "T1", "relative_intensity": null, "raman_active": false, "kinetic_energy": "Ga 62%, Sb 38%", "motion": "stretches Ga–Sb"}, {"frequency_cm-1": 224, "symmetry": "T2", "relative_intensity": 100, "raman_active": true, "kinetic_energy": "Ga 64%, Sb 36%", "motion": "stretches Ga–Sb"}, {"frequency_cm-1": 322, "symmetry": "T2", "relative_intensity": 30, "raman_active": true, "kinetic_energy": "Al 87%", "motion": "stretches Al–Sb"}]}, "structure": {"cell": {"a": 12.222}, "sites": [["Ga", "4a", 0, 0, 0], ["Ga", "24g", 0.0002, 0.25, 0.25], ["Al", "4b", 0.5, 0.5, 0.5], ["Sb", "16e", 0.3746, 0.3746, 0.3746], ["Sb", "16e", 0.875, 0.875, 0.875]], "relaxed_in": "r²SCAN+rVV10", "starting_structure": "an ordered model of a disordered alloy, made by putting other elements into a structure from the Materials Project or the Crystallography Open Database and relaxing it with the learned potential PET-OMat"}, "ground_state": {"method": "r²SCAN+rVV10", "program": "dft", "energy_above_hull_meV_per_atom": 1, "magnetic_order": "none"}, "notes_on_the_results": {"notes": ["The Born charges, as means over directions and each element's atoms, are 1.74 for Ga, 1.58 for Al and −1.72 for Sb. A flat surface's strongest phonon polariton, at which the permittivity is −1, lies at 231 cm⁻¹."]}, "run_times": {"this_property": ["r²SCAN+rVV10 finite-difference Γ-point phonons with their ground state (16 atoms, 5×5×5 k-mesh): 2.2 min on 16 vCPUs (AMD EPYC).", "r²SCAN DFPT permittivity and Born charges with their ground state (16 atoms, 5×5×5 k-mesh, further k-points of its own for the field's response): 93 s on 16 vCPUs (AMD EPYC).", "Together these used 59 vCPU-minutes."]}}